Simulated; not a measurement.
{"formula": "InSnTe3", "space_group": "C2/m", "property": "band gap", "method": {"name": "HSE06, without phonons or spin–orbit coupling, but for the values that name the coupling", "program": "dft", "known_error": "In our tests HSE06 closed several narrow gaps, of up to 0.3 eV, and an optical one of 0.75 eV. A zero can also be false where the real crystal has a lower symmetry."}, "notes": ["The calculation keeps the crystal's symmetry, so it could miss a gap that needs orbitals or charges to order, or atoms to pair."], "values": {"band_gap_eV": 0.0, "band_gap_with_spin_orbit_eV": 0.0}, "structure": {"cell": {"a": 14.084, "b": 4.138, "c": 12.654, "beta": 118}, "sites": [["In", "4i", 0.1629, 0, 0.3106], ["Sn", "4i", 0.1786, 0, 0.8271], ["Te", "4i", 0.1532, 0, 0.0689], ["Te", "4i", 0.1757, 0, 0.591], ["Te", "4i", 0.5005, 0, 0.2741]], "relaxed_in": "r²SCAN+rVV10", "starting_structure": "a calculated one from the Alexandria database"}, "ground_state": {"method": "r²SCAN+rVV10", "program": "dft", "energy_above_hull_meV_per_atom": 74, "band_gap_eV": 0.0, "band_gap_with_spin_orbit_eV": 0.0, "magnetic_order": "none"}, "notes_on_the_results": {"notes": ["When HSE06 is made self-consistent with spin–orbit coupling, there is still no gap.", "The remaining notes are on the crystal's structure and ground state.", "Another structure of this formula, one built by analogy with a form of InSiTe₃, in space group P-31m, lies 9 meV per atom below the crystal."]}, "run_times": {"this_property": ["HSE06 single point with band energies (10 atoms, 54 k-points, bands at 8 k-points): 35 s on 16 vCPUs (AMD EPYC).", "r²SCAN+SOC single point with band energies (10 atoms, 108 k-points, with a search for the band edges over many further k-points): 33 s on 16 vCPUs (AMD EPYC).", "HSE06+SOC single point with band energies (10 atoms, 54 k-points, bands at 4 k-points): 4.6 min on 16 vCPUs (AMD EPYC).", "r²SCAN single point (10 atoms, 36 k-points): 9 s on 4 vCPUs (AMD EPYC).", "r²SCAN single point (10 atoms, 288 k-points): 13 s on 16 vCPUs (AMD EPYC).", "r²SCAN single point with band energies (10 atoms, 160 k-points, bands at 232 k-points): 19 s on 16 vCPUs (AMD EPYC).", "Together these used 1.7 vCPU-hours."]}}